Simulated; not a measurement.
{"formula": "TaIrZn2", "space_group": "Pmmn", "property": "orbital make-up of the electronic states", "method": {"name": "r²SCAN, with Löwdin's projections of the states", "program": "our DFT code", "known_error": "In our tests on 61 crystals, our DFT code and VASP agreed within 0.05 eV on a centre and 1 point on a share nine times in ten, but another choice of orbitals often changes a share by 10 to 60% of itself, and typically moves a centre by 0.1 eV, or by 0.3 for an early metal's d and 0.7 for a metal's p."}, "notes": ["Our DFT code projects the states on free atoms' orbitals, made orthogonal by Löwdin's method, and our own script averages over energy, so counts and shares are approximate.", "A shell's centre is the mean energy of the middle 80% of its filled states, over all its element's atoms, and its marks are the means around their 10% and 90% points. Its count includes its share of the bonds, so a formally empty shell has one too.", "In our tests against measurement (in arXiv:1505.05245 and arXiv:2007.11150), r²SCAN put the d states of Zn and Cd 1.6 to 3.2 eV too high.", "Energies are from the Fermi level, and states are counted down to −12 eV, or −17 for Ta 5d and Zn 3d. A shell may have gaps between its marks, so its centre is a mean and needn't be a level. Weight in a distant band can pull a mark far out, and the centre too.", "Densities of states are of both spins, and are converged to about 5%, except beside narrow peaks and in dips. Those at the Fermi level are averaged over about 0.1 eV, so beside a steep edge they take in its tail.", "The rest of the states lies in shells that aren't named, such as most elements' outer s, or in no orbital, as between the atoms. Most metals' empty p shells aren't projected on, so their neighbours' counts and shares take in part of that weight.", "These states are calculated without spin–orbit coupling, which would split Ir 5d and Ta 5d."], "values": {"filled_shells": {"Ta 5d": {"electrons_per_atom": 4.3, "centre_eV": -2.9, "lower_mark_eV": -6.2, "upper_mark_eV": -0.6}, "Ir 5d": {"electrons_per_atom": 8.1, "centre_eV": -3.62, "lower_mark_eV": -5.8, "upper_mark_eV": -1.9}, "Zn 3d": {"electrons_per_atom": 9.9, "centre_eV": -7.67, "lower_mark_eV": -8.2, "upper_mark_eV": -6.9}}, "states_at_the_fermi_level_per_eV_per_atom": 0.32, "mean_states_per_eV_per_atom_in_ranges_from_the_fermi_level": {"−1.5 to 0 eV": 0.5, "−0.3 to 0 eV": 0.29, "0 to 0.3 eV": 0.31, "0 to 1.5 eV": 0.44}, "shares_at_the_fermi_level_percent": {"Ta 5d": 44, "Ir 5d": 21, "Zn 3d": 2, "the rest": 33}, "states_at_the_fermi_level_per_eV_per_atom_of_its_element": {"Ta 5d": 0.56, "Ir 5d": 0.26, "Zn 3d": 0.01}}, "structure": {"origin_choice": 2, "cell": {"a": 4.253, "b": 5.362, "c": 5.355}, "sites": [["Ta", "2a", 0.25, 0.25, 0.0717], ["Ir", "2b", 0.25, 0.75, 0.1987], ["Zn", "4e", 0.25, 0.5089, 0.6291]], "relaxed_in": "r²SCAN", "starting_structure": "a calculated one from the Alexandria database"}, "ground_state": {"method": "r²SCAN", "program": "our DFT code", "energy_above_hull_meV_per_atom": 54, "magnetic_order": "none"}, "notes_on_the_results": {"notes": ["Within 1.5 eV of the Fermi level the density of states, per eV and atom and averaged over about 0.1 eV, is highest (0.98) at +1.45 eV. Within 1.5 eV of the Fermi level it is lowest (0.28) at −0.20 eV."]}, "run_times": {"this_property": ["Our DFT code, r²SCAN single point with density of states (8 atoms, 392 k-points, 2,304-point k-mesh for the density of states): 25 s on 16 vCPUs (AMD EPYC)."]}}